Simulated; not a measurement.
{"formula": "Ag3TeSe3Br", "space_group": "R3m", "property": "lattice thermal conductivity", "of": {"temperature_K": 300}, "method": {"name": "harmonic phonons by finite displacements in r²SCAN+rVV10", "program": "Our DFT code for the forces and phonopy 4.13 for the interpolation, with our own scripts for the force constants and sums", "known_error": "In our tests of r²SCAN, 11 of 136 crystals with a measured structure had an imaginary mode, and in 7 crystals whose lowest mode was at 20i to 73i cm⁻¹, VASP's lay within 9 cm⁻¹ of it."}, "notes": ["The values leave out spin–orbit coupling.", "The remaining notes are on the crystal's structure and ground state.", "r²SCAN+rVV10 puts Cu's and Ag's filled d levels too high, so such a compound's gap is typically 0.6 to 1.1 eV too narrow, and can close."], "caution": "Some of these results are doubtful; see the notes after them.", "structure": {"cell": {"a": 8.096, "c": 11.774}, "sites": [["Ag", "9b", 0.1328, 0.8672, 0], ["Te", "3a", 0, 0, 0.6666], ["Se", "9b", 0.1552, 0.8448, 0.7772], ["Br", "3a", 0, 0, 0.3228]], "relaxed_in": "r²SCAN+rVV10", "starting_structure": "a calculated one, made by putting other elements into a structure from the Materials Project or the Crystallography Open Database and relaxing it with the learned potential PET-OMat"}, "values": {"conductivity_W_per_m_K": null}, "ground_state": {"method": "r²SCAN+rVV10", "program": "our DFT code", "energy_above_hull_meV_per_atom": 28, "magnetic_order": "none"}, "notes_on_the_results": {"notes": ["No conductivity was calculated, since the Boltzmann equation needs every phonon to be real.", "There are imaginary modes at 1 of the 4 wavevectors that were calculated. The lowest calculated mode is 19i cm⁻¹ at Γ. It has 54% of its kinetic energy on Ag and 46% on Se, and moves the atoms mostly perpendicular to c. So the crystal would probably distort at 0 K, unless zero-point motion prevents it. Heat can make such a structure stable, which harmonic phonons can't show."]}, "run_times": {"this_property": ["Our DFT code, r²SCAN+rVV10 single point (8 atoms, 128 k-points): 40 s on 4 vCPUs (Intel Xeon).", "Our DFT code, r²SCAN+rVV10 single point, 46 runs: from 8 s (8 atoms, 128 k-points) to 39 s (16 atoms, 64 k-points) on 16 vCPUs, summing to 13 min.", "Our DFT code, r²SCAN DFPT permittivity and Born charges with their ground state (8 atoms, 108 k-points, further k-points of its own for the field's response): 23 s on 16 vCPUs (AMD EPYC).", "phonopy, phonon spectrum and thermal properties from given force constants (8 atoms): 2 s on 4 vCPUs (AMD EPYC).", "phonopy, phonon density of states from given force constants (8 atoms): 2 s on 4 vCPUs (AMD EPYC).", "Together these used 3.5 vCPU-hours."]}}